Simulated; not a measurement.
{"material": "amorphous Ga₆₃Zn₃₇ oxide", "nominal_atomic_percent": {"Ga": 27.21, "O": 56.8, "Zn": 15.98}, "how_its_cells_were_made": "The learned potential PET-MAD-S 1.6 cooled 6 melts of about 100 atoms (starting temperature 3000 to 3400 K) at 65 to 76 K/ps, with its pressure corrected to DFT's, to 45% of their starting temperature, and then to 300 K in a few ps. VASP, in r²SCAN+rVV10 without spin, then relaxed each glass's atoms and volume at 0 K. Springs kept the hot anions from pairing. So fast a quench leaves more disorder than a real glass has, and the composition may really crystallise or unmix.", "cell": "Number 1 of 6. One cell's values scatter about the glass's.", "atoms_in_the_cell": {"Ga": 28, "O": 58, "Zn": 16}, "structure": {"method": "A learned potential's quench, last relaxed in r²SCAN+rVV10 by our DFT code.", "cubic_cell_side_angstrom": 10.677, "positions_angstrom": {"Ga": [[10.07, 5.0, 3.1], [1.02, 3.22, 9.14], [5.71, 4.02, 0.85], [8.72, 8.2, 9.64], [5.37, 8.37, 10.28], [6.59, 1.34, 8.2], [10.38, 3.01, 1.0], [8.48, 4.08, 9.18], [4.64, 3.95, 4.07], [10.12, 4.85, 6.26], [4.49, 9.73, 7.07], [7.86, 6.47, 6.95], [4.78, 7.04, 7.35], [1.69, 6.2, 7.95], [7.05, 5.88, 3.58], [1.97, 0.9, 0.93], [9.84, 10.37, 1.23], [5.24, 0.94, 0.62], [1.58, 7.98, 2.36], [0.34, 6.06, 0.09], [2.1, 5.94, 4.77], [8.44, 0.11, 3.93], [3.3, 1.09, 8.83], [3.89, 10.13, 2.9], [0.74, 10.03, 4.37], [9.28, 1.0, 9.33], [2.56, 1.76, 4.26], [3.57, 5.57, 9.97]], "O": [[6.98, 4.7, 10.03], [3.39, 4.67, 5.26], [6.99, 4.9, 1.91], [6.02, 7.34, 2.9], [3.54, 5.95, 8.15], [0.48, 4.92, 1.59], [6.23, 2.29, 1.33], [0.13, 1.62, 8.48], [0.81, 7.69, 8.6], [1.89, 6.98, 6.22], [4.5, 4.02, 10.12], [3.3, 8.59, 2.23], [1.75, 5.26, 9.82], [4.83, 8.57, 8.55], [5.99, 0.08, 6.72], [0.38, 8.35, 3.72], [9.55, 1.37, 0.51], [9.25, 3.5, 5.36], [7.42, 1.58, 4.28], [1.46, 2.13, 5.7], [7.95, 0.01, 8.46], [4.61, 8.24, 5.97], [8.13, 9.33, 5.01], [0.92, 10.28, 1.71], [4.27, 4.46, 2.28], [3.08, 0.15, 7.27], [1.57, 2.65, 3.01], [7.19, 6.82, 5.22], [10.12, 3.95, 10.02], [5.09, 1.12, 9.43], [9.4, 3.31, 2.57], [4.44, 6.87, 0.24], [6.44, 4.22, 4.35], [6.15, 5.93, 7.58], [7.16, 7.95, 0.05], [10.19, 0.65, 3.89], [3.68, 0.92, 1.7], [9.7, 6.71, 6.13], [9.32, 6.55, 10.3], [6.11, 2.84, 7.18], [1.43, 2.58, 0.34], [2.69, 2.76, 8.39], [0.89, 4.53, 7.44], [7.97, 2.33, 9.1], [0.29, 9.9, 6.16], [2.34, 0.0, 10.0], [8.41, 9.9, 2.28], [4.33, 2.17, 4.45], [1.07, 7.65, 0.67], [5.49, 9.8, 0.77], [8.85, 6.34, 3.11], [8.14, 8.03, 7.92], [2.52, 10.59, 4.14], [5.52, 10.05, 3.71], [9.82, 9.62, 10.15], [8.64, 4.85, 7.54], [0.51, 4.97, 4.57], [2.42, 6.31, 3.01]], "Zn": [[9.23, 7.71, 4.48], [1.2, 9.05, 9.95], [7.68, 6.1, 0.58], [4.24, 6.81, 2.24], [6.8, 8.91, 1.95], [7.88, 9.66, 6.88], [2.29, 4.24, 2.17], [7.46, 2.91, 2.8], [2.53, 3.53, 6.61], [10.57, 2.51, 4.34], [5.71, 0.92, 4.94], [5.72, 4.25, 8.48], [0.29, 8.12, 6.75], [1.07, 0.73, 7.04], [7.44, 3.26, 5.86], [6.1, 8.4, 4.68]]}}, "density": {"method": "The volume that VASP's r²SCAN+rVV10 gave after the learned potential's quench.", "known_error": "It was 4% from the measured density (root mean square) in 45 oxide glasses and dense films.", "g_per_cm3": 5.36}, "thermal_conductivity": {"method": "Calculated by the harmonic theory of Allen and Feldman, in r²SCAN+rVV10 without spin, by our plane-wave PAW DFT code. That relaxed the cell's atoms again at its volume, to 0.003 eV/Å, and found its force constants by perturbation theory, at 500 eV and Γ. They were interpolated to 4×4×4 wavevectors, with the long-ranged forces of the Born charges. A mode's diffusivity sums its couplings to the others by the heat flux, and we gave that sum's delta function a Gaussian's standard deviation of 1 meV, which is four spacings of the lower half of the modes. The modes have Bose–Einstein statistics, and the structure is frozen at every temperature. Anharmonicity, the long free paths of sound waves, any electrons' heat and a film's interfaces are left out.", "known_error": "It usually reads low, and it failed its check on films. For about 55 bulk oxide glasses at room temperature, it gave a median 0.8 of the measured value, and 0.65 to 1.1 for eight in ten. About a quarter of those were measured as diffusivities, which we multiplied by our own heat capacities. For 19 oxide and nitride films the median was 0.8 too, but that range was 0.5 to 1.6, and it predicted the changes between one laboratory's films no better than assuming none. In–Zn and In–Ga–Zn oxides read 0.45 to 0.75, and no oxide of Hf or Zr could be checked. Other temperatures are nearly unchecked, and the cold values can be much lower still, as Si₃N₄'s was at 100 K.", "at_300_k_w_per_m_k": 0.826, "along_x_y_and_z_at_300_k_w_per_m_k": [0.852, 0.804, 0.823], "by_temperature_w_per_m_k": {"100 K": 0.474, "150 K": 0.62, "200 K": 0.715, "250 K": 0.781, "300 K": 0.826, "400 K": 0.883, "500 K": 0.914, "600 K": 0.932}}, "dielectric_response": {"method": "Perturbation theory in r²SCAN+rVV10 by our DFT code, on a shifted 2×2×2 mesh, with the ions' part from the harmonic modes at Γ. One soft mode can dominate that part in a cell.", "known_error": "These weren't themselves checked against measurements. In 356 oxide cells both constants were a median 2% above those of a method in VASP, whose static constant erred by about 25% against measured oxides. That one was 1.6 to 1.8 times too high for five of nine films with much La or Zr, and only 0.4 to 0.6 of the four highest measured constants, those of Nb₂O₅, SrTa₂O₆, LaLuO₃ and a bismuth borate.", "electronic_dielectric_constant": 3.71, "static_dielectric_constant": 11.2, "mean_born_charges_e": {"Ga": 2.88, "O": -1.99, "Zn": 2.16}}, "run_times": ["r²SCAN+rVV10 relaxation, perturbation theory with a field and Allen–Feldman sums in our DFT code (102 atoms): 643 s on 16 vCPUs (AMD EPYC)."]}